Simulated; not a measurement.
{"formula": "ZrTa3Ru4", "space_group": "Pmmm", "property": "Bader charges", "method": {"name": "r²SCAN, with Bader's analysis of the density", "program": "our DFT code", "known_error": "In our tests on over 100 crystals, our DFT code's and VASP's mean charges of an element differed by 0.01 e in the median, and by about 0.3 e at most, in perchlorates, where our DFT code's match a calculation with all the electrons."}, "notes": ["Sites are numbered by element in the order of the structure's list, and are given only where an element's atoms differ by 0.05 e or more.", "A Bader charge is not an oxidation state: in a salt it's usually smaller, and in an alloy it also counts how the atoms share the space.", "Our own script averages the atoms' charges, and gives any maximum of the density on a bond between two like atoms of a non-metal or metalloid to those atoms.", "Electrons between the atoms, as in an electride, count as an atom's unless the density has a maximum there.", "The values leave out spin–orbit coupling.", "The remaining notes are on the crystal's structure and ground state.", "The magnetic orders were compared without spin–orbit coupling, which is strong on Ru, and can change which is lowest."], "caution": "The crystal's structure or ground state is in some doubt; see the notes after the results.", "structure": {"cell": {"a": 3.115, "b": 4.541, "c": 9.13}, "sites": [["Zr", "1a", 0, 0, 0], ["Ta", "1c", 0, 0, 0.5], ["Ta", "2r", 0, 0.5, 0.2485], ["Ru", "1f", 0.5, 0.5, 0], ["Ru", "1h", 0.5, 0.5, 0.5], ["Ru", "2s", 0.5, 0, 0.2657]], "relaxed_in": "r²SCAN", "starting_structure": "a calculated one from the Alexandria database"}, "values": {"mean_charges_e": {"Zr": 1.51, "Ta": 1.19, "Ru": -1.27}, "charges_of_unlike_sites_e": {"Ta1": 1.29, "Ta2": 1.14, "Ru1": -1.39, "Ru2": -1.15, "Ru3": -1.27}, "mean_basin_volumes_Å3": {"Zr": 12.8, "Ta": 13.7, "Ru": 18.8}}, "ground_state": {"method": "r²SCAN", "program": "our DFT code", "energy_above_hull_meV_per_atom": 76, "magnetic_order": "ferromagnetic", "kind_of_order_is_decided_in_this_method": false}, "notes_on_the_results": {"notes": ["The remaining notes are on the crystal's structure and ground state.", "The magnetic order is undecided, since the lowest states are too close to rank with confidence. DFT often gives a metal weak moments that the real one lacks, so this one's may not be real."]}, "run_times": {"this_property": ["Our DFT code, r²SCAN single point with Bader charges (8 atoms, 672 k-points, spin-polarised): 36 s on 16 vCPUs (AMD EPYC)."]}}